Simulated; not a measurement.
{"material": "amorphous Al₆₂Si₃₀Ba₈ oxynitride with 34% N", "nominal_atomic_percent": {"Al": 26.09, "Ba": 3.37, "N": 19.69, "O": 38.22, "Si": 12.63}, "how_its_cells_were_made": "The learned potential PET-MAD-S 1.6 cooled 6 melts of about 100 atoms (starting temperature 3800 to 4200 K) at 84 to 93 K/ps, with its pressure corrected to DFT's, to 45% of their starting temperature, and then to 300 K in a few ps. VASP, in r²SCAN+rVV10 without spin, then relaxed each glass's atoms and volume at 0 K. Springs kept the hot anions from pairing. So fast a quench leaves more disorder than a real glass has, and the composition may really crystallise or unmix.", "cell": "Number 2 of 6. One cell's values scatter about the glass's.", "atoms_in_the_cell": {"Al": 25, "Ba": 4, "N": 19, "O": 37, "Si": 12}, "structure": {"method": "A learned potential's quench, last relaxed in r²SCAN+rVV10 by our DFT code.", "cubic_cell_side_angstrom": 10.624, "positions_angstrom": {"Al": [[9.29, 10.39, 1.14], [6.63, 6.08, 9.37], [5.07, 0.23, 9.52], [5.09, 8.25, 7.96], [2.66, 4.16, 10.51], [3.12, 3.58, 7.44], [4.58, 5.15, 1.75], [10.1, 2.82, 2.97], [7.8, 9.08, 9.07], [2.86, 6.31, 8.1], [8.44, 3.65, 7.95], [0.11, 7.45, 9.27], [2.2, 1.25, 9.35], [3.66, 10.43, 1.08], [8.36, 0.92, 7.35], [9.2, 7.88, 3.23], [8.26, 8.64, 6.06], [0.98, 8.68, 1.45], [4.11, 8.04, 2.51], [6.04, 2.88, 7.75], [2.45, 8.99, 9.22], [6.66, 9.71, 1.02], [8.52, 3.05, 5.17], [8.53, 5.19, 3.11], [7.8, 0.1, 3.9]], "Ba": [[5.68, 5.56, 5.54], [3.43, 1.1, 5.54], [1.84, 7.99, 5.57], [6.89, 2.6, 0.74]], "N": [[3.13, 0.92, 2.39], [9.06, 9.41, 4.52], [3.08, 4.69, 8.88], [3.29, 10.5, 9.88], [9.17, 6.41, 4.33], [10.02, 0.38, 6.71], [3.87, 3.61, 1.4], [9.09, 1.46, 4.19], [9.92, 6.2, 10.4], [5.72, 8.3, 1.68], [1.42, 5.01, 0.99], [1.13, 0.08, 4.45], [0.41, 0.82, 9.31], [7.58, 2.46, 6.7], [9.46, 4.18, 1.88], [1.18, 2.37, 2.66], [7.64, 7.5, 10.02], [9.61, 8.55, 1.43], [8.06, 6.63, 2.0]], "O": [[5.9, 9.4, 9.05], [4.76, 3.38, 6.74], [5.39, 0.28, 0.71], [5.82, 5.72, 0.44], [7.96, 10.2, 10.44], [6.01, 6.78, 7.92], [3.37, 6.4, 2.18], [2.82, 1.92, 7.9], [9.43, 1.54, 0.79], [10.36, 3.58, 9.96], [3.65, 7.79, 8.84], [6.71, 8.07, 5.39], [1.26, 7.0, 8.11], [4.31, 8.5, 4.18], [5.78, 1.71, 8.98], [2.87, 8.98, 1.72], [0.56, 10.42, 1.81], [1.79, 5.09, 3.77], [1.25, 8.37, 10.35], [8.76, 2.06, 8.85], [9.82, 9.03, 8.77], [6.16, 10.5, 4.59], [7.76, 9.83, 7.37], [10.32, 3.62, 4.66], [2.13, 3.56, 5.92], [7.61, 3.97, 4.0], [2.17, 2.41, 0.09], [0.99, 7.32, 2.65], [3.48, 6.36, 6.47], [7.01, 4.3, 8.8], [5.72, 5.85, 2.87], [7.73, 10.57, 2.18], [9.21, 7.37, 6.81], [1.61, 9.68, 7.77], [8.87, 4.72, 6.64], [4.7, 9.33, 6.56], [0.54, 5.67, 5.98]], "Si": [[5.49, 9.11, 5.14], [10.4, 4.76, 0.56], [0.13, 10.28, 8.08], [10.15, 0.21, 4.98], [8.84, 7.23, 0.57], [1.45, 0.69, 2.91], [10.02, 1.97, 9.96], [6.43, 6.79, 1.68], [9.56, 6.06, 5.92], [2.64, 2.46, 1.75], [1.77, 5.91, 2.36], [1.08, 4.42, 5.08]]}}, "density": {"method": "The volume that VASP's r²SCAN+rVV10 gave after the learned potential's quench.", "known_error": "It was 4% from the measured density (root mean square) in 45 oxide glasses and dense films.", "g_per_cm3": 3.35}, "thermal_conductivity": {"method": "Calculated by the harmonic theory of Allen and Feldman, in r²SCAN+rVV10 without spin, by our plane-wave PAW DFT code. That relaxed the cell's atoms again at its volume, to 0.003 eV/Å, and found its force constants by perturbation theory, at 500 eV and Γ. They were interpolated to 4×4×4 wavevectors, with the long-ranged forces of the Born charges. A mode's diffusivity sums its couplings to the others by the heat flux, and we gave that sum's delta function a Gaussian's standard deviation of 1.6 meV, which is four spacings of the lower half of the modes. The modes have Bose–Einstein statistics, and the structure is frozen at every temperature. Anharmonicity, the long free paths of sound waves, any electrons' heat and a film's interfaces are left out.", "known_error": "It usually reads low, and it failed its check on films. For about 55 bulk oxide glasses at room temperature, it gave a median 0.8 of the measured value, and 0.65 to 1.1 for eight in ten. About a quarter of those were measured as diffusivities, which we multiplied by our own heat capacities. For 19 oxide and nitride films the median was 0.8 too, but that range was 0.5 to 1.6, and it predicted the changes between one laboratory's films no better than assuming none. In–Zn and In–Ga–Zn oxides read 0.45 to 0.75, and no oxide of Hf or Zr could be checked. Other temperatures are nearly unchecked, and the cold values can be much lower still, as Si₃N₄'s was at 100 K.", "at_300_k_w_per_m_k": 1.11, "along_x_y_and_z_at_300_k_w_per_m_k": [1.05, 1.24, 1.04], "by_temperature_w_per_m_k": {"100 K": 0.443, "150 K": 0.694, "200 K": 0.879, "250 K": 1.01, "300 K": 1.11, "400 K": 1.24, "500 K": 1.32, "600 K": 1.37}}, "dielectric_response": {"method": "Perturbation theory in r²SCAN+rVV10 by our DFT code, on a shifted 2×2×2 mesh, with the ions' part from the harmonic modes at Γ. One soft mode can dominate that part in a cell.", "known_error": "These weren't themselves checked against measurements. In 356 oxide cells both constants were a median 2% above those of a method in VASP, whose static constant erred by about 25% against measured oxides. That one was 1.6 to 1.8 times too high for five of nine films with much La or Zr, and only 0.4 to 0.6 of the four highest measured constants, those of Nb₂O₅, SrTa₂O₆, LaLuO₃ and a bismuth borate.", "electronic_dielectric_constant": 3.2, "static_dielectric_constant": 9.4, "mean_born_charges_e": {"Al": 2.68, "Ba": 2.74, "N": -2.25, "O": -1.95, "Si": 3.06}}, "run_times": ["r²SCAN+rVV10 relaxation, perturbation theory with a field and Allen–Feldman sums in our DFT code (97 atoms): 401 s on 16 vCPUs (AMD EPYC)."]}